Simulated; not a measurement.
{"formula": "KDySiSe4", "space_group": "P2_1", "property": "band gap", "method": {"name": "HSE06, without phonons or spin–orbit coupling", "program": "our DFT code", "known_error": "In our tests on six semiconductors with 4f electrons in the core, HSE06's gap was narrower than the measured one, mostly an edge of absorption, by 0.35 eV on average and by up to 0.6."}, "notes": ["HSE06's band edges were sought on its k-mesh, at points where the ground state's bands lie at or near their edges, and where its own levels pointed to a narrower gap. So a place that symmetry doesn't fix is usually taken from those bands, and is only rough.", "Real 4f levels can lie within the gap, and absorb light below it.", "Coordinates of k are in the reciprocal axes of the conventional cell.", "The remaining notes are on the crystal's structure and ground state.", "Dy is calculated as trivalent, with its 4f electrons held in the core, so their moment and levels are left out. Its PAW file is pslibrary's, regenerated with an added f projector that was set by agreement with VASP."], "structure": {"cell": {"a": 6.618, "b": 6.898, "c": 8.794, "beta": 108.01}, "sites": [["K", "2a", 0.2457, 0, 0.4385], ["Dy", "2a", 0.2687, 0.0113, 0.9483], ["Si", "2a", 0.2818, 0.4748, 0.1776], ["Se", "2a", 0.0735, 0.4177, 0.9239], ["Se", "2a", 0.0838, 0.4741, 0.3433], ["Se", "2a", 0.468, 0.7372, 0.7739], ["Se", "2a", 0.4868, 0.7457, 0.2092]], "relaxed_in": "r²SCAN+rVV10", "starting_structure": "a guess, made by putting other elements into another crystal's structure, and relaxing or resizing it with learned potentials"}, "values": {"band_gap_eV": 3.1, "gap_type": "indirect", "valence_top_at": "Γ", "conduction_bottom_at": "near k = (0.47, 0, −0.2)", "least_direct_gap_eV": 3.18, "least_direct_gap_at": "zone-boundary point k = (0.5, 0, −0.5)"}, "ground_state": {"method": "r²SCAN+rVV10", "program": "our DFT code", "energy_above_hull_meV_per_atom": 0, "band_gap_eV": 2.6, "magnetic_order_without_4f_moments": "none"}, "run_times": {"this_property": ["Our DFT code, HSE06 single point with band energies (14 atoms, 24 k-points, bands at 7 k-points): 4.5 min on 16 vCPUs (Intel Xeon)."]}}